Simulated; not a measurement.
{"formula": "Zr2AuGa2", "space_group": "C2/m", "property": "electric field gradients and quadrupole couplings", "method": {"name": "r²SCAN", "program": "dft", "known_error": "These runs use's own PAW data, which differ from the ground state's."}, "notes": ["The gradients are for atoms at rest. Vzz is the tensor's principal value of largest size. A coupling is the size of eQVzz/h, for the isotope's tabulated quadrupole moment Q (Stone, IAEA, INDC(NDS)-0833, 2021). A site's number counts its element's sites in the structure's order.", "Spin–orbit coupling is left out, which can move the gradients at and beside Au. In our tests it moved some heavy elements' by next to nothing, and Bi's in Bi₂Se₃ by over half."], "values": {"sites": {"Zr1": {"Vzz_1e21_V_per_m2": -3.75, "asymmetry": 0.54, "isotope": "91Zr", "quadrupole_coupling_size_MHz": 16.0, "highest_NQR_line_MHz": 4.56}, "Zr2": {"Vzz_1e21_V_per_m2": 4.63, "asymmetry": 0.45, "isotope": "91Zr", "quadrupole_coupling_size_MHz": 19.7, "highest_NQR_line_MHz": 5.7}, "Au": {"Vzz_1e21_V_per_m2": 16.3, "asymmetry": 0.36, "Vzz_axis": "at 76° to its shortest bond (to Ga)", "isotope": "197Au", "quadrupole_coupling_size_MHz": 216, "highest_NQR_line_MHz": 110}, "Ga1": {"Vzz_1e21_V_per_m2": 4.14, "asymmetry": 0.51, "isotope": "69Ga", "quadrupole_coupling_size_MHz": 17.1, "highest_NQR_line_MHz": 8.92}, "Ga2": {"Vzz_1e21_V_per_m2": -4.03, "asymmetry": 0.58, "isotope": "69Ga", "quadrupole_coupling_size_MHz": 16.7, "highest_NQR_line_MHz": 8.78}}}, "structure": {"cell": {"a": 10.309, "b": 4.139, "c": 9.805, "beta": 116.57}, "sites": [["Zr", "4i", 0.0059, 0, 0.1846], ["Zr", "4i", 0.1819, 0, 0.5977], ["Au", "4i", 0.2843, 0, 0.16], ["Ga", "4i", 0.3664, 0, 0.9377], ["Ga", "4i", 0.4634, 0, 0.6093]], "relaxed_in": "r²SCAN", "starting_structure": "a calculated one from the Alexandria database"}, "ground_state": {"method": "r²SCAN", "program": "dft", "energy_above_hull_meV_per_atom": 24, "magnetic_order": "none"}, "notes_on_the_results": {"notes": ["By Löwdin's projections in the DFT code, Au's d orbitals hold 9.49 electrons, and dxy + dx²−y² − (dxz + dyz)/2 − dz² is −0.04, with z along the axis of Vzz. These counts move charge from anions to cations, so they compare only between sites with like neighbours, and to about 0.03 electron. A positive imbalance makes Vzz more positive, but uneven p orbitals, which aren't counted, often outweigh it.", "The gradient at Au is less sure than the known error says. Those of linear gold(I) were 11 to 38% too small, and those of square-planar gold(III) up to 1.9 mm/s off, most of all where the measured one is near zero.", "At Zr1, Zr2, Ga1 and Ga2, a coarser mesh of k-points may change the gradient by up to a quarter, or by 0.04 × 10²¹ V/m² where it is small.", "The remaining notes are on the crystal's structure and ground state.", "Another structure of this formula, one from Alexandria in space group P4/mbm, lies 19 meV per atom below the crystal."]}, "run_times": {"this_property": ["r²SCAN single point with electric field gradients (10 atoms, 2,304 k-points): 27 s on 16 vCPUs (AMD EPYC).", "r²SCAN single point with electric field gradients on a coarser k-mesh as a check (10 atoms, 1,024 k-points): 1.8 min on 4 vCPUs (Intel Xeon).", "r²SCAN single point (10 atoms, 480 k-points): 12 s on 16 vCPUs (AMD EPYC).", "Together these used 18 vCPU-minutes."]}}